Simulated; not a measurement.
{"formula": "Fe4O5", "space_group": "Cmcm", "property": "relaxed structure and ground state", "method": {"name": "rev-vdW-DF2", "program": "VASP 6.6.1", "in_general": "The crystal is relaxed with density functional theory in VASP, a plane-wave PAW code, using rev-vdW-DF2, a nonlocal van der Waals functional, with spin. DFT starts from a learned potential's guess (PET-MAD or PET-OMat) where that lies near the starting structure, and from the starting structure too where the guess goes far. A few collinear magnetic orders are tried wherever a moment survives, and the relaxation keeps the starting symmetry unless such an order lowers it. All this is at 0 K, for perfectly ordered crystals, without zero-point energy, spin–orbit coupling or a Hubbard U. VASP gives the energies, forces and stresses, and our own optimiser moves the atoms and the cell, with the stress corrected for the finite cutoff.", "caveats": ["This functional's exchange is a GGA's, which makes a magnetic insulator's gap far too narrow, or closes it. In our test rev-vdW-DF2 gave NiCl₂ 1.0 eV, where HSE06 gave 4.2.", "The ground state's runs didn't search the filling of the open d or f shell, so a state of lower energy, perhaps with a gap, may have been missed."]}, "notes": ["This functional's exchange is a GGA's, which makes a magnetic insulator's gap far too narrow, or closes it. In our test rev-vdW-DF2 gave NiCl₂ 1.0 eV, where HSE06 gave 4.2."], "structure": {"cell": {"a": 2.805, "b": 9.886, "c": 12.596}, "sites": [["Fe", "4a", 0, 0, 0], ["Fe", "4c", 0, 0.5045, 0.25], ["Fe", "8f", 0, 0.2566, 0.6206], ["O", "4c", 0, 0.8467, 0.25], ["O", "8f", 0, 0.0906, 0.1433], ["O", "8f", 0, 0.359, 0.042]], "relaxed_in": "rev-vdW-DF2", "starting_structure": "a measured one from the Crystallography Open Database", "before_relaxation": {"space_group": "Cmcm", "cell": {"a": 2.896, "b": 9.822, "c": 12.581}, "sites": [["Fe", "4a", 0, 0, 0], ["Fe", "4c", 0, 0.4925, 0.25], ["Fe", "8f", 0, 0.2657, 0.616], ["O", "4c", 0, 0.8236, 0.25], ["O", "8f", 0, 0.0894, 0.1423], ["O", "8f", 0, 0.354, 0.0374]]}}, "values": {"volume_Å3_per_atom": 9.7, "density_g_per_cm3": 5.77, "formation_energy_eV_per_atom": -1.235, "band_gap_eV": 0.0, "magnetic_order": "ferrimagnetic", "net_spin_moment_μB_per_formula_unit": 4.16, "largest_atomic_spin_moment_μB": 3.43}, "measured": ["Measured at an unlisted temperature: a = 2.896 Å, b = 9.822 Å and c = 12.581 Å (Guignard and Crichton, Mineralogical Magazine 78, 361, 2014; COD 9017651). The relaxed volume is 2.4% smaller. In the measured cell, the relaxed fractional coordinates put every atom within 0.23 Å of its measured place. One Fe atom's 6 nearest O in the measured crystal lie at a mean of 2.20 Å, and in the relaxed one the same atoms lie at a mean of 2.11 Å. Either the calculation or the measurement may be at fault, since published coordinates are often much less sure than the cell."], "notes_on_the_results": {"notes": ["Relaxed Fe₄O₅: space group Cmcm, 18 atoms in the primitive cell, 9.70 Å³ per atom, 5.77 g/cm³", "Neighbours: Fe1 has 6 O (2 at 2.01 and 4 at 2.05 Å) [FeO₆ octahedron, angles 86 to 94°]. Fe2 has 6 O (2 at 2.10 and 4 at 2.12 Å) and 4 Fe (2 at 2.81 and 2 at 2.87 Å) [FeO₆ trigonal prism]. Fe3 has 6 O at 1.92 to 2.28 Å and 4 Fe (2 at 2.81, 1 at 2.87 and 1 at 2.96 Å) [FeO₆ octahedron, uneven bonds, angles 79 to 106°]. O1 has 4 Fe (2 at 1.92 and 2 at 2.10 Å). O2 has 5 Fe (1 at 2.01, 2 at 2.08 and 2 at 2.12 Å). O3 has 5 Fe (2 at 2.05, 2 at 2.06 and 1 at 2.28 Å).", "Formation energy: −1.235 eV per atom, from ferromagnetic bcc Fe (space group Im-3m) and O₂ molecules.", "Magnetism: undecided, since the lowest states are too close to rank with confidence. One has opposed spins and no net moment, and the results here are for another, which is ferrimagnetic, with a net moment of 4.16 μB per formula unit (μ₀M = 0.556 T). Spins are parallel out to 2.81 Å, and opposed in half of the Fe2–Fe3 pairs at 2.87 Å and in all of the Fe1–Fe3 pairs at 2.96 Å. The pairs that O bridges at over 140° are Fe–O–Fe at 4.01 Å (145°), half opposed; and Fe–O–Fe at 4.08 Å (165°), all opposed. The moments within atomic spheres, whose radii are about 0.4 of each atom's shortest bond and so grow with it, are Fe1 3.43 and −3.30; Fe2 3.39; Fe3 3.32 and −3.21; O1 0.08; O2 0.19 and 0.06; O3 0.05 and 0.00 μB.", "This is the lowest state found from 55 collinear starts. On the structure relaxed from parallel spins, rougher runs with fewer k-points give the states these energies in meV per Fe, by the share of pairs that are opposed: all of Fe1–Fe3 at 2.94 Å, all of Fe2–Fe3 at 2.95 Å, all of Fe1–Fe3 at 3.10 Å, all at 4.07 Å, all of Fe2–Fe3 at 4.07 Å and none of Fe2–Fe2 at 6.36 Å, −37; all of Fe1–Fe3 at 2.94 Å, half of Fe2–Fe3 at 2.95 Å, none of Fe1–Fe3 at 3.10 Å, all at 4.07 Å, half of Fe2–Fe3 at 4.07 Å and all of Fe2–Fe2 at 6.36 Å, −31; all of Fe1–Fe3 at 2.94 Å, half of Fe2–Fe3 at 2.95 Å, all of Fe1–Fe3 at 3.10 Å, all at 4.07 Å, half of Fe2–Fe3 at 4.07 Å and all of Fe2–Fe2 at 6.36 Å, −30; this order (all of Fe1–Fe3 at 2.94 Å, half of Fe2–Fe3 at 2.95 Å, all of Fe1–Fe3 at 3.10 Å, all at 4.07 Å, half of Fe2–Fe3 at 4.07 Å and none of Fe2–Fe2 at 6.36 Å), −28; none of Fe1–Fe3 at 2.94 Å, all of Fe2–Fe3 at 2.95 Å, none of Fe1–Fe3 at 3.10 Å, none at 4.07 Å, all of Fe2–Fe3 at 4.07 Å and none of Fe2–Fe2 at 6.36 Å, 0. With each relaxed and with the full k-points, this state lies 129 meV per Fe below parallel spins. The order that is lowest in the list was relaxed too, and ended clearly higher. The list leaves out further states, from −30 up.", "This order strains the crystal by up to 1.1% and shifts atoms by up to 0.06 Å, which is averaged out in the structure above. Before that averaging, half of Fe3 has 6 O (5 at 1.96 to 2.09 and 1 at 2.35 Å) and half has 6 O at 1.89 to 2.22 Å; half of Fe1 has 6 O (4 at 2.04 and 2 at 2.05 Å) and half has 6 O (2 at 1.98 and 4 at 2.05 Å).", "In the relaxed state with parallel spins, an ion's moment is under half of its size here, so that difference isn't a coupling of the spins, and isn't counted as one.", "Band gap (rev-vdW-DF2): none, so it is a metal. The density of states at the Fermi level, averaged over about 0.1 eV, is 0.43 per eV per atom. Its spin polarisation is 48%, in favour of the minority spin."]}, "run_times": {"this_calculation": ["VASP, rev-vdW-DF2 single point, 68 runs: from 2.1 min (18 atoms, 24 k-points, spin-polarised, light settings) to 49 min (36 atoms, 144 k-points, spin-polarised) on 32 vCPUs, summing to 7.8 h.", "The learned potential PET-OMat, finite-difference Hessian to precondition DFT's relaxation, 11 runs: from 10 s (18 atoms) to 18 s (36 atoms) on 4 vCPUs (AMD EPYC), summing to 2.6 min.", "VASP, rev-vdW-DF2 relaxation, 12 runs (spin-polarised): from 24 min (18 atoms, 120 k-points, 8 steps) to 5.7 h (36 atoms, 60 k-points, 9 steps) on 32 vCPUs, summing to 24 h.", "VASP, rev-vdW-DF2 single point with band energies (18 atoms, 300 k-points, bands at 217 k-points, spin-polarised): 29 min on 32 vCPUs (AMD EPYC).", "Together these used 1037 vCPU-hours."]}}